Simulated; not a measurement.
{"formula": "Na5TlBr6", "space_group": "C2/m", "property": "band gap", "method": {"name": "HSE06, without phonons or spin–orbit coupling, but for the values that name the coupling", "program": "dft", "known_error": "In our tests on ten halides of Tl or Pb, HSE06 without spin–orbit coupling missed the measured gap by 0.3 eV on average, either way."}, "notes": ["HSE06's band edges were sought on its k-mesh, at points where the ground state's bands lie at or near their edges, and where its own levels pointed to a narrower gap. So a place that symmetry doesn't fix is usually taken from those bands, and is only rough.", "The change that spin–orbit coupling makes to the gap is from HSE06 made self-consistent with it.", "In our tests on five halides of Tl or Pb, HSE06's gap with the coupling was 0.4 to 1.0 eV narrower than the measured one.", "Coordinates of k are in the reciprocal axes of the conventional cell."], "values": {"band_gap_eV": 4.67, "gap_type": "indirect, but nearly direct", "valence_top_at": "near k = (0.23, 0, 0.28)", "conduction_bottom_at": "near k = (0.01, 0, −0.36)", "least_direct_gap_eV": 4.69, "least_direct_gap_at": "zone-boundary point k = (0, 0, 0.5)", "band_gap_with_spin_orbit_eV": 4.44, "least_direct_gap_with_spin_orbit_eV": 4.46}, "structure": {"cell": {"a": 7.422, "b": 12.836, "c": 7.391, "beta": 109.68}, "sites": [["Na", "2a", 0, 0, 0], ["Na", "4g", 0, 0.3384, 0], ["Na", "4h", 0, 0.1681, 0.5], ["Tl", "2d", 0, 0.5, 0.5], ["Br", "4i", 0.2343, 0, 0.7641], ["Br", "8j", 0.2346, 0.1776, 0.2404]], "relaxed_in": "r²SCAN+rVV10", "starting_structure": "a calculated one from the Alexandria database"}, "ground_state": {"method": "r²SCAN+rVV10", "program": "dft", "energy_above_hull_meV_per_atom": 25, "band_gap_eV": 4.23, "band_gap_with_spin_orbit_eV": 3.98, "magnetic_order": "none"}, "notes_on_the_results": {"notes": ["At their nearest, the two edges' k-points lie 0.20 Å⁻¹ apart."]}, "run_times": {"this_property": ["HSE06 single point with band energies, 2 runs (12 atoms): 9 s (18 k-points, bands at 2 k-points) and 21 s (3×3×3 k-mesh, bands at 8 k-points) on 16 vCPUs.", "HSE06+SOC single point with band energies (12 atoms, 18 k-points, bands at 2 k-points): 69 s on 16 vCPUs (Intel Xeon).", "Together these used 26 vCPU-minutes."]}}